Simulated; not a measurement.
{"formula": "MnFe3Rh4", "space_group": "P4/mmm", "property": "electric field gradients and quadrupole couplings", "method": {"name": "r²SCAN", "program": "dft", "known_error": "In our tests on 74 crystals, none a known magnet or with a U, 83 quadrupole couplings lay typically 10% from the measured ones, but small ones can be far off, and in four salts with nearly degenerate d orbitals Fe's Mössbauer splittings were mostly 1.6 to 3 times too large."}, "notes": ["The gradients are for atoms at rest. Vzz is the tensor's principal value of largest size. A coupling is the size of eQVzz/h, for the isotope's tabulated quadrupole moment Q (Stone, IAEA, INDC(NDS)-0833, 2021). A site's number counts its element's sites in the structure's order.", "The gradients are those of the magnetic state, whose order, uneven filling of the orbitals or slight distortion can give a site a gradient or an asymmetry that the structure's symmetry forbids. Where it makes a site's atoms differ, the largest is given. An NQR line leaves out the hyperfine field of that order, which would split it.", "The remaining notes are on the crystal's structure and ground state.", "r²SCAN can give a metal moments that are too large, or that the real one lacks, and can choose the wrong order."], "caution": "Some of these results are doubtful; see the notes after them.", "values": {"sites": {"Mn": {"Vzz_1e21_V_per_m2": 0.08, "asymmetry": 0.0, "Vzz_axis": "along c", "isotope": "55Mn", "quadrupole_coupling_size_MHz": 0.642, "highest_NQR_line_MHz": 0.193}, "Fe1": {"Vzz_1e21_V_per_m2": 0.07, "asymmetry": 0.0}, "Fe2": {"Vzz_1e21_V_per_m2": 0.75, "asymmetry": 0.0}, "Fe3": {"Vzz_1e21_V_per_m2": 0.55, "asymmetry": 0.0}, "Rh": {"Vzz_1e21_V_per_m2": -0.34, "asymmetry": 0.67}}}, "structure": {"cell": {"a": 4.255, "c": 6.019}, "sites": [["Mn", "1a", 0, 0, 0], ["Fe", "1b", 0, 0, 0.5], ["Fe", "1c", 0.5, 0.5, 0], ["Fe", "1d", 0.5, 0.5, 0.5], ["Rh", "4i", 0, 0.5, 0.2546]], "relaxed_in": "r²SCAN", "starting_structure": "a calculated one from the Alexandria database"}, "ground_state": {"method": "r²SCAN", "program": "dft", "energy_above_hull_meV_per_atom": 0, "magnetic_order": "ferromagnetic"}, "notes_on_the_results": {"notes": ["By Löwdin's projections, Mn's d orbitals hold 5.54 electrons, and dxy + dx²−y² − (dxz + dyz)/2 − dz² is 0.00, with z along the axis of Vzz. These counts move charge from anions to cations, so they compare only between sites with like neighbours, and to about 0.03 electron. A positive imbalance makes Vzz more positive, but uneven p orbitals, which aren't counted, often outweigh it.", "At Fe1, Fe2, Fe3 and Rh, a coarser mesh of k-points may change the gradient by up to a quarter, or by 0.04 × 10²¹ V/m² where it is small.", "The remaining notes are on the crystal's structure and ground state.", "The ground state leaves out spin–orbit coupling, which is strong on Rh, and can change or remove the moments, and with them the order and any gap."]}, "run_times": {"this_property": ["r²SCAN single point with electric field gradients, 2 runs (8 atoms, spin-polarised): 34 s (1,694 k-points) and 69 s (3,528 k-points) on 16 vCPUs (AMD EPYC).", "r²SCAN single point (8 atoms, 768 k-points, spin-polarised): 73 s on 4 vCPUs (AMD EPYC).", "Together these used 32 vCPU-minutes."]}}